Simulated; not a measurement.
{"formula": "Ca3V2Si3O12", "space_group": "P-1", "property": "dielectric response", "method": {"name": "r²SCAN+U (U = 1 eV on V) finite displacements for the vibrations and the Born charges, by forces and Berry phases, and PBEsol+U (U = 2.4 eV on V) perturbation theory for the electronic permittivity, at 0 K, in its magnetic order", "program": "dft", "known_error": "In our tests on magnetic insulators, nearly all with a U, PBEsol's electronic permittivity on its own structures was typically 17% above the measured one (17 crystals, whose mean errors ran from 5 to 40%), and in CrN, where it stood in as it does here, both permittivities were about 35% above those of one measured film."}, "notes": ["The indices and the reflectance, at normal incidence, hold well below the gap and above the vibrations, and the polarisability is by Clausius and Mossotti's relation. A single permittivity is a mean over directions, and the single index and the reflectance follow from the mean electronic permittivity. The principal indices are listed lowest first, and the birefringence is their spread.", "Tensors have x along a and y in the plane of a and b, and a Born tensor is that of the atom at its site's listed position, with a row for each direction of the field. An element's sites are numbered in the structure's order.", "The listed frequencies are harmonic, at Γ and transverse, with each degenerate set given once. Stability away from Γ wasn't calculated.", "The remaining notes are on the crystal's structure and ground state.", "In our tests on oxides, the gap in r²SCAN with a U missed measured ones by 0.5 eV on average, and was about as often too wide as too narrow.", "r²SCAN+U can choose the wrong magnetic order, or give one to a crystal that really has none.", "With a U, an order of the d orbitals can distort a crystal far more than it really does."], "caution": "Some of these results are doubtful; see the notes after them.", "structure": {"cell": {"a": 10.438, "b": 10.456, "c": 10.463, "alpha": 109.35, "beta": 109.55, "gamma": 109.42}, "sites": [["Ca", "2i", 0.1234, 0.2468, 0.3733], ["Ca", "2i", 0.1233, 0.3751, 0.7495], ["Ca", "2i", 0.2504, 0.874, 0.6253], ["Ca", "2i", 0.2517, 0.3761, 0.1258], ["Ca", "2i", 0.3763, 0.1261, 0.2513], ["Ca", "2i", 0.3756, 0.7499, 0.1254], ["V", "1a", 0, 0, 0], ["V", "1b", 0, 0, 0.5], ["V", "1c", 0, 0.5, 0], ["V", "1d", 0.5, 0, 0], ["V", "1e", 0.5, 0.5, 0], ["V", "1f", 0.5, 0, 0.5], ["V", "1g", 0, 0.5, 0.5], ["V", "1h", 0.5, 0.5, 0.5], ["Si", "2i", 0.1247, 0.7499, 0.8754], ["Si", "2i", 0.125, 0.8757, 0.2509], ["Si", "2i", 0.2504, 0.1249, 0.8754], ["Si", "2i", 0.2499, 0.6251, 0.3752], ["Si", "2i", 0.3749, 0.6248, 0.7495], ["Si", "2i", 0.3755, 0.2503, 0.625], ["O", "2i", 0.0085, 0.2028, 0.1152], ["O", "2i", 0.0091, 0.3028, 0.8914], ["O", "2i", 0.0864, 0.7022, 0.6951], ["O", "2i", 0.0877, 0.8851, 0.3941], ["O", "2i", 0.1063, 0.6166, 0.4102], ["O", "2i", 0.1085, 0.9906, 0.697], ["O", "2i", 0.1162, 0.6078, 0.914], ["O", "2i", 0.118, 0.0106, 0.2067], ["O", "2i", 0.1944, 0.4908, 0.6067], ["O", "2i", 0.195, 0.2033, 0.5877], ["O", "2i", 0.2034, 0.5874, 0.1947], ["O", "2i", 0.2035, 0.1161, 0.009], ["O", "2i", 0.2956, 0.4906, 0.3837], ["O", "2i", 0.2974, 0.305, 0.9126], ["O", "2i", 0.305, 0.8925, 0.0084], ["O", "2i", 0.3054, 0.9117, 0.2972], ["O", "2i", 0.383, 0.5864, 0.8921], ["O", "2i", 0.3839, 0.2973, 0.4914], ["O", "2i", 0.3933, 0.8031, 0.5093], ["O", "2i", 0.3945, 0.0886, 0.8856], ["O", "2i", 0.41, 0.8033, 0.7945], ["O", "2i", 0.412, 0.1066, 0.615], ["O", "2i", 0.4904, 0.3836, 0.2943], ["O", "2i", 0.4905, 0.6081, 0.1963]], "relaxed_in": "r²SCAN+U (U = 1 eV on V)", "starting_structure": "a calculated one from the Materials Project"}, "values": {"static_permittivity": 10.1, "electronic_permittivity": 3.87, "ionic_permittivity": 6.22, "refractive_index": 1.97, "principal_refractive_indices": [1.959, 1.966, 1.977], "birefringence": 0.019, "reflectance_below_the_gap": 0.106, "electronic_polarisability_Å3_per_formula_unit": 25.7, "static_permittivity_tensor": [[10.3, 0, 0.12], [0, 10.1, 0.14], [0.12, 0.14, 9.88]], "electronic_permittivity_tensor": [[3.9, -0.01, 0.02], [-0.01, 3.87, -0.01], [0.02, -0.01, 3.85]], "born_charges_e": [{"site": "Ca1", "mean": 2.4, "tensor": [[2.33, -0.06, 0.1], [-0.06, 2.46, 0.03], [0.13, 0.03, 2.42]]}, {"site": "Ca2", "mean": 2.41, "tensor": [[2.49, -0.01, 0.01], [0.04, 2.49, -0.02], [0.01, 0.02, 2.24]]}, {"site": "Ca3", "mean": 2.42, "tensor": [[2.35, -0.07, -0.11], [-0.09, 2.48, -0.04], [-0.16, 0, 2.45]]}, {"site": "Ca4", "mean": 2.41, "tensor": [[2.48, -0.02, 0], [0, 2.3, 0.13], [0.03, 0.12, 2.45]]}, {"site": "Ca5", "mean": 2.42, "tensor": [[2.34, 0.14, 0.01], [0.17, 2.44, 0.02], [0.01, -0.02, 2.47]]}, {"site": "Ca6", "mean": 2.4, "tensor": [[2.46, -0.01, 0.01], [-0.01, 2.31, -0.1], [0.01, -0.13, 2.44]]}, {"site": "V1", "mean": 3.56, "tensor": [[3.87, -0.18, -0.24], [0.13, 3.74, -0.2], [-0.4, -0.08, 3.08]]}, {"site": "V2", "mean": 3.55, "tensor": [[3.91, 0.29, 0.03], [0.29, 3.07, 0.33], [-0.34, 0.19, 3.68]]}, {"site": "V3", "mean": 3.56, "tensor": [[2.98, 0.23, 0.18], [0.22, 3.8, -0.33], [0.17, 0.1, 3.91]]}, {"site": "V4", "mean": 3.56, "tensor": [[3.81, -0.25, 0.28], [0.08, 3.79, 0.22], [0.42, 0.07, 3.08]]}, {"site": "V5", "mean": 3.57, "tensor": [[2.99, -0.02, 0.29], [0.02, 4.0, 0.18], [0.29, -0.25, 3.7]]}, {"site": "V6", "mean": 3.55, "tensor": [[3.83, -0.12, 0.36], [-0.42, 3.37, 0.31], [0.14, 0.46, 3.44]]}, {"site": "V7", "mean": 3.56, "tensor": [[3.83, 0.05, -0.13], [0.01, 2.9, 0.02], [0.25, 0.13, 3.94]]}, {"site": "V8", "mean": 3.55, "tensor": [[3.8, 0.1, -0.12], [-0.21, 3.81, -0.31], [0.1, -0.41, 3.04]]}, {"site": "Si1", "mean": 3.55, "tensor": [[3.54, 0.24, 0.35], [-0.44, 3.49, 0.16], [-0.05, -0.39, 3.61]]}, {"site": "Si2", "mean": 3.49, "tensor": [[3.57, 0.27, -0.35], [0.15, 3.55, 0.24], [0.37, -0.23, 3.35]]}, {"site": "Si3", "mean": 3.52, "tensor": [[3.56, 0.23, -0.38], [-0.4, 3.5, -0.08], [0.05, 0.35, 3.5]]}, {"site": "Si4", "mean": 3.48, "tensor": [[3.48, -0.43, 0.04], [0.14, 3.37, 0.31], [-0.29, -0.14, 3.59]]}, {"site": "Si5", "mean": 3.49, "tensor": [[3.49, 0.18, 0.41], [0.19, 3.61, -0.3], [-0.29, 0.2, 3.36]]}, {"site": "Si6", "mean": 3.51, "tensor": [[3.54, -0.41, 0.04], [0.25, 3.48, -0.4], [0.33, 0.14, 3.5]]}, {"site": "O1", "mean": -2.09, "tensor": [[-2.54, 0.52, 0.27], [0.64, -1.98, -0.28], [0.48, -0.26, -1.76]]}, {"site": "O2", "mean": -2.03, "tensor": [[-1.73, 0.19, 0.28], [0.12, -2.2, -0.64], [0.07, -0.66, -2.18]]}, {"site": "O3", "mean": -2.09, "tensor": [[-1.72, 0.03, 0.41], [0.19, -1.65, -0.3], [0.37, -0.12, -2.9]]}, {"site": "O4", "mean": -2.09, "tensor": [[-2.45, -0.04, 0.76], [0.05, -1.63, -0.09], [0.69, 0.06, -2.19]]}, {"site": "O5", "mean": -2.03, "tensor": [[-2.48, -0.38, 0.3], [-0.55, -1.96, 0.17], [0.3, 0.18, -1.65]]}, {"site": "O6", "mean": -2.03, "tensor": [[-1.68, 0.01, -0.37], [0.16, -1.67, 0.19], [-0.34, 0.02, -2.75]]}, {"site": "O7", "mean": -2.1, "tensor": [[-1.73, -0.47, 0.06], [-0.23, -2.85, 0.39], [0.09, 0.4, -1.72]]}, {"site": "O8", "mean": -2.03, "tensor": [[-1.68, 0.3, -0.21], [0.21, -2.38, 0.44], [-0.32, 0.62, -2.05]]}, {"site": "O9", "mean": -2.1, "tensor": [[-2.42, -0.03, -0.76], [0.07, -1.61, 0.11], [-0.72, -0.11, -2.26]]}, {"site": "O10", "mean": -2.09, "tensor": [[-2.55, -0.49, -0.33], [-0.73, -2.04, -0.22], [-0.28, -0.23, -1.67]]}, {"site": "O11", "mean": -2.1, "tensor": [[-1.72, 0.13, -0.44], [0, -1.66, 0.35], [-0.26, 0.3, -2.91]]}, {"site": "O12", "mean": -2.09, "tensor": [[-2.44, -0.64, 0.43], [-0.63, -2.07, 0.32], [0.3, 0.14, -1.76]]}, {"site": "O13", "mean": -2.08, "tensor": [[-2.39, 0.66, -0.35], [0.58, -2.1, 0.17], [-0.42, 0.36, -1.76]]}, {"site": "O14", "mean": -2.1, "tensor": [[-1.72, -0.44, -0.1], [-0.22, -2.9, -0.4], [-0.14, -0.34, -1.68]]}, {"site": "O15", "mean": -2.09, "tensor": [[-2.41, -0.63, -0.44], [-0.61, -2.08, -0.35], [-0.3, -0.13, -1.78]]}, {"site": "O16", "mean": -2.09, "tensor": [[-2.56, -0.04, -0.6], [0.12, -1.57, 0.02], [-0.75, 0.03, -2.15]]}, {"site": "O17", "mean": -2.1, "tensor": [[-1.73, 0.3, -0.37], [0.19, -2.34, 0.69], [-0.16, 0.7, -2.23]]}, {"site": "O18", "mean": -2.09, "tensor": [[-1.72, -0.37, 0.16], [-0.41, -2.79, 0.52], [0.02, 0.34, -1.75]]}, {"site": "O19", "mean": -2.02, "tensor": [[-1.66, -0.33, -0.17], [-0.34, -2.56, -0.47], [-0.05, -0.35, -1.86]]}, {"site": "O20", "mean": -2.1, "tensor": [[-2.54, 0.52, -0.26], [0.6, -2.01, 0.26], [-0.46, 0.27, -1.74]]}, {"site": "O21", "mean": -2.03, "tensor": [[-1.66, 0.32, 0.2], [0.22, -2.4, -0.45], [0.29, -0.58, -2.04]]}, {"site": "O22", "mean": -2.08, "tensor": [[-2.4, 0.67, 0.31], [0.57, -2.07, -0.15], [0.37, -0.33, -1.77]]}, {"site": "O23", "mean": -2.03, "tensor": [[-2.48, -0.06, 0.48], [0.01, -1.58, -0.04], [0.64, -0.08, -2.02]]}, {"site": "O24", "mean": -2.03, "tensor": [[-1.73, 0.16, 0.31], [0, -1.62, -0.29], [0.14, -0.31, -2.75]]}], "infrared_active_frequencies_cm-1": [135, 137, 138, 144, 144, 145, 150, 152, 155, 158, 170, 171, 173, 189, 189, 190, 193, 193, 207, 209, 210, 212, 215, 216, 247, 248, 249, 249, 250, 250, 252, 253, 254, 264, 267, 269, 271, 276, 277, 279, 290, 291, 300, 302, 303, 315, 316, 317, 324, 328, 329, 333, 340, 341, 343, 345, 346, 358, 359, 364, 365, 370, 371, 372, 373, 378, 378, 381, 382, 385, 387, 389, 410, 413, 417, 419, 422, 428, 428, 431, 440, 442, 482, 483, 486, 486, 488, 490, 494, 495, 524, 524, 528, 558, 560, 563, 570, 572, 574, 597, 597, 600, 601, 604, 642, 805, 813, 815, 819, 820, 821, 827, 833, 837, 842, 845, 852, 855, 857, 858, 860, 864, 869, 876, 883, 886, 888, 892, 935], "permittivity_that_each_adds": [0.06, 0.04, 0.05, 0.01, 0.01, 0.02, 0.14, 0.11, 0.05, 0.0, 0.0, 0.0, 0.0, 0.14, 0.13, 0.14, 0.0, 0.01, 0.2, 0.12, 0.09, 0.01, 0.05, 0.06, 0.01, 0.01, 0.01, 0.0, 0.01, 0.0, 0.0, 0.0, 0.0, 0.0, 0.0, 0.0, 0.01, 0.0, 0.0, 0.0, 0.0, 0.0, 0.0, 0.0, 0.0, 0.0, 0.0, 0.0, 0.01, 0.27, 0.37, 0.3, 0.16, 0.18, 0.24, 0.01, 0.02, 0.02, 0.01, 0.01, 0.03, 0.03, 0.01, 0.03, 0.02, 0.08, 0.21, 0.35, 0.25, 0.02, 0.09, 0.34, 0.0, 0.0, 0.0, 0.0, 0.01, 0.11, 0.12, 0.14, 0.01, 0.0, 0.0, 0.0, 0.0, 0.0, 0.0, 0.0, 0.0, 0.0, 0.09, 0.08, 0.08, 0.0, 0.0, 0.0, 0.0, 0.0, 0.0, 0.0, 0.0, 0.0, 0.0, 0.0, 0.0, 0.19, 0.06, 0.07, 0.03, 0.18, 0.06, 0.01, 0.1, 0.02, 0.01, 0.0, 0.0, 0.01, 0.02, 0.0, 0.01, 0.01, 0.01, 0.01, 0.01, 0.07, 0.06, 0.08, 0.0], "other_optical_frequencies_cm-1": [157, 160, 164, 165, 167, 170, 170, 171, 175, 177, 179, 181, 195, 203, 212, 223, 223, 226, 227, 228, 229, 257, 258, 259, 262, 264, 265, 268, 268, 273, 286, 286, 297, 300, 300, 303, 305, 308, 317, 319, 319, 337, 338, 339, 341, 343, 344, 349, 350, 352, 353, 355, 355, 369, 377, 378, 417, 441, 442, 444, 446, 446, 448, 478, 479, 480, 487, 487, 497, 498, 500, 512, 535, 537, 539, 543, 549, 550, 557, 576, 579, 603, 604, 606, 768, 777, 785, 789, 800, 808, 813, 823, 831, 836, 838, 840, 845, 848, 859, 869, 874, 917, 921, 928, 975, 996, 998, 999], "highest_polar_longitudinal_frequency_cm-1": 979}, "ground_state": {"method": "r²SCAN+U", "program": "dft", "energy_above_hull_meV_per_atom": 0, "magnetic_order": "ferromagnetic", "kind_of_order_is_decided_in_this_method": false}, "notes_on_the_results": {"notes": ["Perturbation theory here doesn't take r²SCAN with spin, so the electronic permittivity is PBEsol+U's, on the same structure. HSE06 gave no electronic permittivity. One of its runs stopped before its end. So PBEsol stood in for HSE06, with a U of 2.4 eV on V. In our tests PBEsol+U's value was 8 to 34% above HSE06's in seven magnets, and 81% in one with a narrow gap, so it doesn't compare well with another crystal's in HSE06.", "Of the 6.22 that the ions add to the mean permittivity, 0.37 comes from the vibration at 329 cm⁻¹ (kinetic energy 52% O and 41% V). The lowest vibration that adds 0.1 or more is at 150 cm⁻¹ (39% O, 28% V, 17% Si and 16% Ca), and adds 0.14. The polar vibrations' mean frequency, weighted by what each adds and taken over inverse squares, is 294 cm⁻¹. That leaves out those under 138 cm⁻¹, which together add only 0.10.", "The lowest optical vibration's kinetic energy is 61% Ca, 21% V and 16% O, and the highest one's 59% O and 40% Si.", "With so narrow a gap the electronic permittivity can be far off.", "The structure's symmetry forbids piezoelectricity.", "A comparison in PBEsol, with a U of 2.4 eV on V, on the crystal relaxed again, gave no result. One of its runs stopped before its end. That relaxation, and any run in PBEsol with phonons or Berry phases, count in this record's times, but not in its values.", "The remaining notes are on the crystal's structure and ground state.", "The crystal's structure is within 0.1 Å of space group Ia-3d.", "The crystal's relaxation began in space group Ia-3d with 80 atoms in the primitive cell, and didn't keep that symmetry.", "The magnetic order is undecided, since the lowest states are too close to rank with confidence.", "The gap depends on the order: in r²SCAN+U and on the same k-points, another state, with opposed spins and no net moment, has a gap that is 0.13 eV wider."]}, "run_times": {"this_property": ["r²SCAN+U finite-difference Γ-point phonons with their ground state (80 atoms, 3×3×3 k-mesh, spin-polarised): 6.4 h on 16 vCPUs (AMD EPYC).", "r²SCAN+U single point with Berry-phase polarisation, 241 runs (80 atoms, 4×4×4 k-mesh, spin-polarised): 3.0 to 9.6 min each on 16 vCPUs (AMD EPYC), summing to 25 h.", "HSE06 single point, with its SCF unconverged (80 atoms, 18 k-points, spin-polarised): 17 min on 16 vCPUs (AMD EPYC).", "HSE06 single point, unfinished (80 atoms, 18 k-points, spin-polarised): 8.1 h on 16 vCPUs (AMD EPYC).", "PBEsol+U single point, 3 runs (80 atoms, spin-polarised): from 42 s (18 k-points) to 68 s (48 k-points) on 16 vCPUs (AMD EPYC), summing to 2.6 min.", "PBEsol+U search for the lowest filling of the orbitals (80 atoms, 8 k-points, spin-polarised, light settings): 18 min on 16 vCPUs (AMD EPYC).", "PBEsol+U single point with band energies, 4 runs (80 atoms, 48 k-points, spin-polarised): from 80 s (bands at 7 k-points) to 2.2 min (bands at 36 k-points) on 16 vCPUs (AMD EPYC), summing to 8.0 min.", "PBEsol+U DFPT permittivity and Born charges with their ground state (80 atoms, 3×3×3 k-mesh, further k-points of its own for the field's response, spin-polarised): 27 min on 16 vCPUs (AMD EPYC).", "PBEsol+U relaxation, 2 runs (80 atoms, spin-polarised): 2.8 min (48 k-points, 2 steps) and 4.9 min (18 k-points, 16 steps) on 16 vCPUs (AMD EPYC).", "PBEsol+U DFPT Γ-point phonons, permittivity and Born charges with their ground state, unfinished (80 atoms, 3×3×3 k-mesh, spin-polarised): 4.4 h on 32 vCPUs (AMD EPYC).", "Together these used 790 vCPU-hours."]}}